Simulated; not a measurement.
{"formula": "KNaGeO3", "space_group": "Pna2_1", "property": "spin–orbit splittings at the band edges", "method": {"name": "r²SCAN with spin–orbit coupling", "program": "dft", "known_error": "In our tests on 11 semiconductors with no atom heavier than tellurium, r²SCAN's split-off energies were typically 5% under the measured ones (in Carrier and Wei, arXiv:cond-mat/0403409), while its gaps are usually too narrow, and its spin splittings have had only one test against measurement (Sakano et al., arXiv:1205.3005)."}, "notes": ["The bands, and so the gap, were made self-consistent with spin–orbit coupling, with no atom moved.", "The remaining notes are on the crystal's structure and ground state.", "The gap in r²SCAN is typically 20 to 30% too narrow, by our tests."], "values": {"r²SCAN_gap_without_the_coupling_eV": 3.93, "r²SCAN_gap_with_the_coupling_eV": 3.93, "valence_top_at": "Γ", "conduction_bottom_at": "Γ", "valence_spin_splitting_meV": 0, "valence_spin_splitting_coefficient_α_eV_Å": "under 0.05", "conduction_spin_splitting_meV": 0, "conduction_spin_splitting_coefficient_α_eV_Å": "under 0.05"}, "structure": {"cell": {"a": 6.89, "b": 10.643, "c": 4.765}, "sites": [["K", "4a", 0.1153, 0.2351, 0], ["Na", "4a", 0.1221, 0.9175, 0.0165], ["Ge", "4a", 0.1296, 0.5501, 0.9772], ["O", "4a", 0.0839, 0.531, 0.6031], ["O", "4a", 0.1341, 0.7078, 0.0444], ["O", "4a", 0.1633, 0.9614, 0.5352]], "relaxed_in": "r²SCAN", "starting_structure": "a calculated one from the Materials Project"}, "ground_state": {"method": "r²SCAN", "program": "dft", "energy_above_hull_meV_per_atom": 0, "magnetic_order": "none"}, "notes_on_the_results": {"notes": ["Without the coupling, neither edge is a threefold level that lies clear of the other bands, so no split-off energy is given.", "Spins at the valence edge: the band's two branches lie within 1 meV of each other. Near Γ they have no splitting that is linear in k, or one with a coefficient under 0.05 eV Å. The fit gives about 0.011, which is too small to be resolved here.", "Spins at the conduction edge: the band's two branches lie within 1 meV of each other. Near Γ they have no splitting that is linear in k, or one with a coefficient under 0.05 eV Å."]}, "run_times": {"this_property": ["r²SCAN+SOC single point with band energies (24 atoms, 36 k-points, with a search for the band edges over many further k-points): 1.9 min on 16 vCPUs (AMD EPYC)."]}}